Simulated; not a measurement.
{"formula": "Y3Ru4Ge13", "space_group": "Pm-3n", "property": "surface energy and work function", "of": {"face": "(1 0 0)", "terminations": ["Y2Ge5, with 2 Ge at 1.31 Å beneath it as cut", "2 Ge, with 2 Ge at 0.51 Å and YRu4 at 0.93 Å beneath it as cut"]}, "method": {"name": "r²SCAN on a slab", "program": "dft", "known_error": "In our r²SCAN tests, work functions were 0.2 eV too low on average and up to 0.7 (37 faces of 16 crystals), and five elements' mean surface energies within 21% of measurement; compounds' are untested."}, "notes": ["The surface stress is rough: in our test on one face of a metal, it went from 0.8 to 1.9 N/m with the mesh and the thickness.", "The cut breaks 17.3 Y–Ge (3.18 to 3.21 Å), 7.4 Ge–Ge (2.63 to 2.98 Å), 4.9 Ru–Ge (2.47 Å) and 4.9 Y–Ru (3.18 Å) bonds per nm², for the two new faces together.", "The slab's two sides differ, so its energy and stress are their means, and any pair of numbers is in the order of the terminations.", "The slab is bare and stoichiometric. A learned potential (PET-OMat) chose its cut and starting positions, from which r²SCAN relaxed it, with its middle held. A reconstruction may have been missed, and no other thickness was tried."], "values": {"mean_surface_energy_J_per_m2": 1.25, "work_function_eV": [3.97, 4.56], "mean_tensile_surface_stress_averaged_over_directions_N_per_m": 0.9, "outer_atoms_move_out_from_slab_middle_A": [{"Y": -0.26, "Ge": 0.11}, {"Ge": -0.13}]}, "structure": {"cell": {"a": 8.995}, "sites": [["Y", "6c", 0.25, 0, 0.5], ["Ru", "8e", 0.25, 0.25, 0.25], ["Ge", "2a", 0, 0, 0], ["Ge", "24k", 0, 0.1462, 0.297]], "relaxed_in": "r²SCAN", "starting_structure": "a calculated one from the Materials Project", "slab": {"atoms": 80, "thickness_A": 18.0, "surface_cell": {"a": 9.0, "b": 9.0, "gamma": 90.0}}}, "ground_state": {"method": "r²SCAN", "program": "dft", "energy_above_hull_meV_per_atom": 62, "magnetic_order": "none"}, "notes_on_the_results": {"notes": ["Another cut of this face gives 1.25 J/m², as the mean of its two sides."]}, "run_times": {"this_property": ["The learned potential PET-OMat, first guess at the structure, which DFT may not use (40 atoms): 9 s on 4 vCPUs (AMD EPYC).", "The learned potential PET-OMat, screening and relaxations of candidate slabs, 5 runs: from 10 s (at most 112 atoms) to 3.9 min (at most 143 atoms, 1 face) on 16 vCPUs, summing to 12 min.", "r²SCAN relaxation in a fixed cell, 6 runs (cell with vacuum): from 92 s (80 atoms, 15 k-points, 7 steps) to 40 min (120 atoms, 10 k-points, 11 steps) on 16 vCPUs, summing to 86 min.", "r²SCAN single point, 9 runs: from 85 s (40 atoms, 392 k-points) to 8.9 min (120 atoms, 21 k-points, cell with vacuum) on 16 vCPUs, summing to 36 min.", "Together these used 36 vCPU-hours.", "These runs were for 6 cuts of its faces together."]}}